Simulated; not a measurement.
{"formula": "Eu11Zn6Sb12", "space_group": "C2/m", "property": "relaxed structure and formation energy", "method": {"name": "r²SCAN+rVV10", "program": "dft"}, "notes": ["A learned potential took the relaxation's first steps, and DFT finished it. No distortion of lower symmetry was looked for, except any that an order of spins or orbitals brings, so the crystal may be unstable against one.", "The hull is built from a list of measured and predicted phases of these elements, in the same method. Most of those were relaxed by a learned potential and then loosely by DFT, which in a few left the potential's cell as it was.", "A label such as Eu1 counts that element's sites, in the structure's order.", "Our list of phases has no other structure of this formula, so none was compared.", "r²SCAN can make the volume of a compound of divalent Eu 5% too small."], "caution": "Some of these results are doubtful; see the notes after them.", "values": {"formation_energy_eV_per_atom": -0.972, "energy_above_hull_meV_per_atom": 0, "cohesive_energy_eV_per_atom": 3.39, "band_gap_eV": 0.0, "states_at_fermi_level_per_eV_per_atom": 0.17, "unenhanced_sommerfeld_coefficient_mJ_per_K2_per_mol_of_atoms": 0.4, "density_g_per_cm3": 7.09, "volume_Å3_per_atom": 28.49, "magnetic_order": "ferromagnetic", "kind_of_order_is_decided_in_this_method": false, "net_moment_μB_per_formula_unit": 76.93, "formation_energy_with_spin_orbit_eV_per_atom": -0.974, "band_gap_with_spin_orbit_eV": 0.0, "states_at_fermi_level_with_spin_orbit_per_eV_per_atom": null, "dimensions_of_bonding": 3, "is_polar": false, "nearest_neighbours_Å": {"Zn–Sb": 2.66, "Eu–Sb": 3.13}, "neighbours": {"Eu1": "6 Sb (2 at 3.22 and 4 at 3.31 Å), 4 Zn at 3.68 Å and 2 Eu at 3.91 Å", "Eu2": "8 Sb at 3.27 to 3.85 Å and 4 Zn (2 at 3.30 and 2 at 3.38 Å)", "Eu3": "6 Sb (1 at 3.13, 3 at 3.15 and 2 at 3.29 Å), 1 Zn at 3.20 Å and 1 Eu at 3.86 Å [4 more Zn at 3.80 to 3.92 Å]", "Eu4": "6 Sb at 3.15 to 3.38 Å, 2 Eu at 3.85 and 3.91 Å and 2 Zn at 3.90 Å", "Eu5 and Eu6": "6 Sb at 3.16 to 3.69 Å, 3 Zn at 3.24 to 3.79 Å and 2 Eu at 3.85 to 3.99 Å", "Zn1": "4 Sb (1 at 2.71, 2 at 2.74 and 1 at 3.05 Å) and 5 Eu (1 at 3.20, 2 at 3.24 and 2 at 3.51 Å)", "Zn2": "4 Sb (2 at 2.68, 1 at 2.73 and 1 at 2.85 Å) and 3 Eu (2 at 3.30 and 1 at 3.60 Å)", "Zn3": "4 Sb (2 at 2.66, 1 at 2.81 and 1 at 3.07 Å) and 4 Eu (2 at 3.38 and 2 at 3.68 Å)", "Sb1": "2 Zn at 2.66 Å (118° apart) and 5 Eu (4 at 3.15 to 3.37 and 1 at 3.85 Å)", "Sb2": "3 Zn (2 at 2.68 and 1 at 3.05 Å, the nearest two 116° apart) and 5 Eu (4 at 3.13 to 3.16 and 1 at 3.80 Å)", "Sb3": "1 Zn at 2.71 Å and 7 Eu at 3.30 to 3.59 Å", "Sb4 and Sb5": "2 Zn at 2.73 to 2.81 Å (113° apart) and 6 Eu at 3.22 to 3.69 Å", "Sb6": "2 Zn at 2.85 and 3.07 Å, 1 Sb at 2.87 Å and 6 Eu (2 at 3.15, 2 at 3.33 and 2 at 3.41 Å)"}, "lowest_mixture_of_other_formulas": [{"formula": "Eu2ZnSb2", "space_group": "Ibam", "share_of_atoms": 0.69, "formation_energy_eV_per_atom": -1.01, "structure_is_by_analogy": true}, {"formula": "Eu3Zn2Sb4", "space_group": "C2/m", "share_of_atoms": 0.31, "formation_energy_eV_per_atom": -0.888, "structure_is_from": "OQMD"}], "energy_above_that_mixture_meV_per_atom": 0}, "structure": {"cell": {"a": 31.72, "b": 4.558, "c": 12.159, "beta": 109.95}, "sites": [["Eu", "2a", 0, 0, 0], ["Eu", "4i", 0.0191, 0, 0.6766], ["Eu", "4i", 0.115, 0, 0.5106], ["Eu", "4i", 0.1256, 0, 0.0198], ["Eu", "4i", 0.1994, 0, 0.3453], ["Eu", "4i", 0.2802, 0, 0.1393], ["Zn", "4i", 0.2186, 0, 0.6702], ["Zn", "4i", 0.4007, 0, 0.2561], ["Zn", "4i", 0.4546, 0, 0.75], ["Sb", "4i", 0.0864, 0, 0.2355], ["Sb", "4i", 0.1466, 0, 0.7842], ["Sb", "4i", 0.2949, 0, 0.8596], ["Sb", "4i", 0.3072, 0, 0.4599], ["Sb", "4i", 0.4533, 0, 0.1186], ["Sb", "4i", 0.4545, 0, 0.4977]], "relaxed_in": "r²SCAN+rVV10", "before_relaxation": {"source": "a calculated one from the Materials Project", "space_group": "C2/m", "cell": {"a": 31.557, "b": 4.797, "c": 12.15, "beta": 109.7}, "sites": [["Eu", "2a", 0, 0, 0], ["Eu", "4i", 0.0183, 0, 0.6766], ["Eu", "4i", 0.1145, 0, 0.5104], ["Eu", "4i", 0.1263, 0, 0.0196], ["Eu", "4i", 0.2005, 0, 0.3466], ["Eu", "4i", 0.281, 0, 0.1393], ["Zn", "4i", 0.2175, 0, 0.6719], ["Zn", "4i", 0.4013, 0, 0.2568], ["Zn", "4i", 0.455, 0, 0.7557], ["Sb", "4i", 0.0871, 0, 0.2349], ["Sb", "4i", 0.1469, 0, 0.7837], ["Sb", "4i", 0.2947, 0, 0.86], ["Sb", "4i", 0.3078, 0, 0.46], ["Sb", "4i", 0.4533, 0, 0.1168], ["Sb", "4i", 0.4544, 0, 0.4977]]}}, "notes_on_the_results": {"notes": ["The values with spin–orbit coupling rest on a further run, with no atom moved and the spins started along c. All the others leave it out. The states vary steeply with energy near the Fermi level, so their average can be far from the density at that level itself.", "The states at the Fermi level are averaged over about 0.1 eV. Its bands overlap so little that this average may be what gives it most of them, so they and the Sommerfeld coefficient are only rough.", "The formation energy is relative to distorted bcc Eu (antiferromagnetic in r²SCAN+rVV10), hcp Zn and rhombohedral Sb.", "The relaxed crystal is itself among the listed phases, one from the Materials Project, and the Materials Project or the COD lists a sample in its space group.", "The magnetic order is undecided, since the lowest states are too close to rank with confidence.", "It has no gap, as the valence and conduction bands overlap, by at least 0.18 eV. r²SCAN puts europium's filled 4f states too high, which often closes a gap, and then makes its magnetic order unreliable. In that functional the crystal's electrons nearly fill whole bands, so the real one may well be a semiconductor.", "With spin–orbit coupling it has no gap, as the valence and conduction bands, of both spins together, overlap by at least 0.12 eV. Without it there is none, as they overlap by at least 0.18 eV. The two overlaps come from different k-points, so a change in them needn't all be the coupling's.", "r²SCAN+rVV10 can choose the wrong magnetic order in a metal."], "on_the_method": {"known_error": "On compounds with a large volume per atom in our tests, it missed measured formation enthalpies by 0.06 eV per atom and volumes by 1.7% on average. Its competing phases and elements may have used any of our builds. Put on one zero, their energies agreed within 0.13 meV per atom in nine of ten, but about one magnetic run in fifty ended in another state."}}, "run_times": {"relaxation_and_ground_state": ["The learned potential PET-OMat, first guess at the structure, which DFT may not use (29 atoms): 21 s on 4 vCPUs (Intel Xeon).", "r²SCAN+rVV10 single point (29 atoms, 15 k-points, spin-polarised): 61 s on 4 vCPUs (Intel Xeon Platinum 8488C).", "r²SCAN+rVV10 single point, 71 runs (spin-polarised): from 28 s (29 atoms, 60 k-points, light settings) to 5.1 min (116 atoms, 24 k-points, light settings) on 16 vCPUs, summing to 80 min.", "r²SCAN+rVV10 single point, 3 runs (58 atoms, 40 k-points, spin-polarised, light settings): 6 to 7 s each on one H100 GPU, summing to 19 s.", "r²SCAN+rVV10 relaxation (29 atoms, 48 k-points, spin-polarised, 5 steps): 46 s on 16 vCPUs (AMD EPYC 9R45).", "r²SCAN+rVV10 single point with band energies, 4 runs (29 atoms, 160 k-points, spin-polarised): from 2.6 min (bands at 21 k-points) to 3.5 min (bands at 114 k-points) on 16 vCPUs (AMD EPYC), summing to 12 min.", "r²SCAN+rVV10 single point with density of states (29 atoms, 48 k-points, 384-point k-mesh for the density of states, spin-polarised): 7 s on one H100 GPU.", "r²SCAN+rVV10+SOC single point with density of states (29 atoms, 48 k-points, 384-point k-mesh for the density of states): 3.6 h on 16 vCPUs (Intel Xeon Platinum 8488C).", "r²SCAN+rVV10+SOC single point with band energies (29 atoms, 48 k-points, bands at 17 k-points): 3.8 min on 16 vCPUs (AMD EPYC).", "Together these used 84 vCPU-hours and 27 s of an H100."]}}